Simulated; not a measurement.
{"formula": "Mg2CdO3", "space_group": "P-3m1", "property": "point defect", "of": {"defect": "F on O's site", "site": ["O", "1b", 0, 0, 0.5]}, "method": {"name": "HSE06 supercell at one k-point, with the atoms held where r²SCAN left them after a search in PBEsol, and corrected for its size", "program": "VASP 6.6.1, with our DFT code for the band gap and the permittivities, and pydefect 0.10.1 for the correction"}, "notes": ["Only the nearest neighbours are listed, so longer bonds may be left out.", "The remaining notes are on the crystal's structure and ground state.", "The gap in r²SCAN is typically 20 to 30% too narrow, by our tests."], "caution": "Some of these results are doubtful; see the notes after them.", "structure": {"cell": {"a": 3.08, "c": 7.702}, "sites": [["Mg", "2d", "1/3", "2/3", 0.344], ["Cd", "1a", 0, 0, 0], ["O", "1b", 0, 0, 0.5], ["O", "2d", "1/3", "2/3", 0.8055]], "relaxed_in": "r²SCAN", "starting_structure": "a calculated one from the Open Quantum Materials Database"}, "values": {"host_band_gap_eV": 3.65, "stable_charges": [1, 0], "further_charges_may_be_stable": true, "transition_levels": [{"charges": "+1/0", "above_valence_band_eV": 3.62, "below_conduction_band_eV": 0.03, "kind": "shallow donor"}]}, "ground_state": {"method": "r²SCAN", "program": "our DFT code", "energy_above_hull_meV_per_atom": 53, "magnetic_order": "none"}, "notes_on_the_results": {"notes": ["Charges from +1 to −1 were calculated, in a supercell of 72 atoms whose images lie 9.9 Å apart. There, at one mean-value k-point, away from Γ, VASP relaxed ten defect structures with PBEsol, and then, with r²SCAN, the best at each charge that the defect held. A relaxation stops, often at its first step in the second functional, once it is predicted to gain under 4 meV more in the first or 8 meV in the second, and that gain is counted. One that runs out of steps may have up to 50 meV left. The size correction (after Kumagai and Oba) uses a static permittivity of 12.3 to 13.3 by axis. Of two sites it is on the one that is lowest at a charge of +1, by 0.00 eV in PBEsol. Its other charges were started only there, and on another site its levels may differ.", "VASP then ran HSE06 on two of the defect's structures and on the perfect cell, with the atoms held. Those are the states that were stable in r²SCAN or might become so, and the hybrid hasn't tested any other charge. The valence-band top is the perfect cell's highest level, moved by r²SCAN's step from its k-point to the true top, and the gap of 3.6 eV is HSE06's by our DFT code.", "As the Fermi level rises through the gap, the defect's charge goes from +1 to 0. (+1/0) is shallow: no deeper state of its electron was found, and a hydrogen-like model with a calculated band mass of 0.33 free-electron masses binds it by roughly 0.026 eV. No negative state was found to be stable in the gap.", "Counting from the valence-band top, the study from r²SCAN's energies, in the same gap, has (+1/0) shallow, about 0.026 eV from the conduction-band bottom by a hydrogen-like model.", "At a charge of +1, it has 6 Mg at 2.24 to 2.28 Å, where O had 6 Mg at 2.15 Å.", "In HSE06 some of the charge is in a band at a charge of 0, so that state is left out.", "At a charge of −1 the extra electrons spread widely from each of the search's usual starting structures that settled in PBEsol, whose conduction band lies too low. So three distorted starting structures were relaxed again at a k-point where that band lies 0.57 eV higher. None gave a settled structure with those electrons localised in the gap. A DX centre isn't ruled out.", "These further numbers aren't settled. A state at a charge of 0 isn't counted, since some of the charge is in a band. If it is counted, then by HSE06's own states, at +1 and 0, (+1/0) lies 0.33 eV inside the conduction band. The energy of so spread an electron depends on the cell. At its one k-point, the perfect crystal's lowest empty level lies 0.69 eV above the conduction-band bottom, and the electron gains up to 0.17 eV by exchange with itself.", "A shallow level's depth isn't the hybrid's own, since the model takes its mass and permittivity from the study in r²SCAN. HSE06 often makes so wide a gap too narrow, by a few tenths of an eV or, in the widest, by over 2 eV, so levels may lie further from one edge or both than is given, and one just inside the true gap may be missed."], "on_the_method": {"known_error": "Twenty donors' levels were 0.13 eV from measured ones on average, but the eight deeper than 0.1 eV were 0.3 off and the worst 1.2."}}, "run_times": {"this_property": ["Our DFT code, r²SCAN single point (6 atoms, 144 k-points): 4 s on 4 vCPUs (Intel Xeon 6975P-C).", "Our DFT code, HSE06 single point with band energies (6 atoms, 144 k-points, bands at 3 k-points): 22 s on 16 vCPUs (Intel Xeon).", "Our DFT code, r²SCAN single point with band energies (6 atoms, 400 k-points, bands at 4 k-points): 8 s on 4 vCPUs (Intel Xeon).", "Our DFT code, r²SCAN DFPT Γ-point phonons, permittivity and Born charges with their ground state (6 atoms, 243 k-points, further k-points of its own for the field's response): 14 s on 16 vCPUs (AMD EPYC).", "pydefect, finite-size charge corrections, 10 runs: 2 to 3 s each on 4 vCPUs (AMD EPYC), summing to 21 s.", "Its runs, timed or not, include those on the perfect crystal, and the semilocal search for the defect's structures."]}}